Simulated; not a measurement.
{"formula": "Zr2Nb", "space_group": "P4/nmm", "property": "relaxed structure and formation energy", "method": {"name": "r²SCAN", "program": "dft", "known_error": "On alloys and other crystals with few anions or none in our tests, it missed measured formation enthalpies by 0.05 eV per atom and volumes by 1.5% on average. Its competing phases and elements may have used any of our builds. Put on one zero, their energies agreed within 0.13 meV per atom in nine of ten, but about one magnetic run in fifty ended in another state."}, "notes": ["A learned potential took the relaxation's first steps, and DFT finished it. No distortion of lower symmetry was looked for, except any that an order of spins or orbitals brings, so the crystal may be unstable against one.", "The hull is built from a list of measured and predicted phases of these elements, in the same method. Most of those were relaxed by a learned potential and then loosely by DFT, which in a few left the potential's cell as it was.", "In our tests the cohesive energies of 22 transition metals missed by 0.4 eV per atom on average, and a compound carries its elements' errors in proportion.", "The states at the Fermi level are averaged over about 0.1 eV.", "A label such as Zr1 counts that element's sites, in the structure's order.", "The formation energy is relative to ω-Zr (lower in r²SCAN than its usual form) and bcc Nb.", "Our list of phases has no other structure of this formula, so none was compared."], "values": {"formation_energy_eV_per_atom": 0.065, "energy_above_hull_meV_per_atom": 65, "cohesive_energy_eV_per_atom": 5.87, "band_gap_eV": 0.0, "states_at_fermi_level_per_eV_per_atom": 1.4, "unenhanced_sommerfeld_coefficient_mJ_per_K2_per_mol_of_atoms": 3.31, "density_g_per_cm3": 7.08, "volume_Å3_per_atom": 21.51, "magnetic_order": "none", "dimensions_of_bonding": 3, "is_polar": false, "nearest_neighbours_Å": {"Nb–Nb": 2.78, "Zr–Nb": 3.01, "Zr–Zr": 3.17}, "neighbours": {"Zr1": "12 Zr (4 at 3.17, 4 at 3.18 and 4 at 3.35 Å) [cuboctahedron]", "Zr2": "5 Nb (4 at 3.01 and 1 at 3.30 Å) and 8 Zr (4 at 3.18 and 4 at 3.35 Å)", "Nb": "8 Nb (4 at 2.78 and 4 at 3.35 Å) and 5 Zr (4 at 3.01 and 1 at 3.30 Å)"}, "lowest_mixture_of_other_formulas": [{"formula": "Zr", "share_of_atoms": 0.667}, {"formula": "Nb", "share_of_atoms": 0.333}], "energy_above_that_mixture_meV_per_atom": 65}, "structure": {"origin_choice": 2, "cell": {"a": 3.349, "c": 11.507}, "sites": [["Zr", "2c", 0.25, 0.25, 0.0915], ["Zr", "2c", 0.25, 0.25, 0.7238], ["Nb", "2c", 0.25, 0.25, 0.4371]], "relaxed_in": "r²SCAN", "before_relaxation": {"source": "a calculated one from the Alexandria database", "space_group": "P4/nmm", "origin_choice": 2, "cell": {"a": 3.345, "c": 11.538}, "sites": [["Zr", "2c", 0.25, 0.25, 0.0909], ["Zr", "2c", 0.25, 0.25, 0.7251], ["Nb", "2c", 0.25, 0.25, 0.4358]]}}, "notes_on_the_results": {"notes": ["The relaxed crystal is itself among the listed phases, one from Alexandria.", "No lower state came from starting with parallel or opposed spins."]}, "run_times": {"relaxation_and_ground_state": ["The learned potential PET-MAD, first guess at the structure, which DFT may not use (6 atoms): 11 s on 4 vCPUs (Intel Xeon).", "r²SCAN single point, 14 runs (6 atoms): from 4 s (256 k-points, light settings) to 36 s (256 k-points, spin-polarised, light settings) on 4 vCPUs, summing to 2.4 min.", "r²SCAN single point, 3 runs (12 atoms, 128 k-points, spin-polarised, light settings): 7 to 15 s each on 16 vCPUs, summing to 36 s.", "r²SCAN relaxation (6 atoms, 288 k-points, 6 steps): 19 s on 4 vCPUs (Intel Xeon 6975P-C).", "r²SCAN single point with band energies (6 atoms, 392 k-points, bands at 164 k-points): 10 s on 4 vCPUs (Intel Xeon 6975P-C).", "Together these used 22 vCPU-minutes."]}}